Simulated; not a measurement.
{"formula": "ScPt2Cu", "space_group": "Pmmm", "property": "optical response and colour of a metal", "method": {"name": "r²SCAN", "program": "dft", "known_error": "In our tests on 21 metals, its reflectance near 633 nm missed the measured one by 4 percentage points in the median, but by 19 to 28 in copper, TiN and AuAl₂, and in an earlier test by 38 in VN."}, "notes": ["The spectrum is that of independent particles, without local fields or spin–orbit coupling. The free electrons' damping isn't calculated, but taken as 0.1 eV. The transitions between bands are smeared by 0.1 eV, and their lifetimes, which would smooth peaks and dips, are left out.", "A reflectance is a flat surface's at normal incidence, and the colour is that of its mirror reflection in daylight. They and ε are means over polarisations. The film is free-standing and has that mean ε, and the sunlight is AM1.5G. The sphere is far smaller than the wavelength, and a value for a range is a mean over photon energy.", "r²SCAN puts the filled d bands of Cu too high, so any transitions from them begin too low, in a true metal by some tenths of an eV.", "The lowest plasmon is taken as the first energy at which ε₁ rises through zero with an ε₂ under 2, or under 5 if that zero is sharp. The strongest peak of energy loss can lie far higher. Over 8 eV ε₁ often grazes zero, so the plasmon can be many eV wide, and another zero could have counted. Its energy hasn't been tested against measurement."], "values": {"unscreened_plasma_energy_of_free_electrons_eV": 5.06, "least_unscreened_plasma_energy_over_polarisations_eV": 4.42, "polarisation_of_plasmon_and_onset": "along b", "lowest_plasmon_eV": 12.14, "interband_onset_eV": null, "reflectance_percent": {"450 nm": 49, "550 nm": 55, "633 nm": 58, "650 nm": 59}, "permittivity_at_633_nm": {"ε1": -1.9, "ε2": 24}, "interband_ε2": {"0.5 eV": 24, "0.75 eV": 25, "1 eV": 31, "1.25 eV": 26, "1.5 eV": 26, "2 eV": 23, "3 eV": 14, "5 eV": 11}, "plasmonic_quality_−ε1/ε2_at_633_nm": 0.08, "colour_CIELAB": {"L*": 79, "a*": 1, "b*": 6, "C*": 6}, "sunlight_absorbed_by_an_opaque_piece_percent": 42, "daylight_through_a_10_nm_film_percent": 22, "width_of_hyperbolic_range_eV": 0.0, "absorption_of_a_small_sphere_in_water_um2_per_um3": {"400 to 700 nm": 15, "700 to 1350 nm": 4.5}, "mean_interband_ε2_from_800_to_2500_nm": 27}, "structure": {"cell": {"a": 2.992, "b": 3.588, "c": 5.696}, "sites": [["Sc", "1a", 0, 0, 0], ["Pt", "2t", 0.5, 0.5, 0.2626], ["Cu", "1c", 0, 0, 0.5]], "relaxed_in": "r²SCAN", "starting_structure": "a calculated one from the Alexandria database"}, "ground_state": {"method": "r²SCAN", "program": "dft", "energy_above_hull_meV_per_atom": 81, "magnetic_order": "none"}, "notes_on_the_results": {"notes": ["The free electrons' plasma energy is 5.06 eV (5.1 along a, 5.5 along b and 4.4 along c). The plasmon is given for light polarised along b, where the crystal conducts best. That polarisation's ε₁ first rises through zero at 2.55 eV, but with an ε₂ of 14 that is too damped to count as a plasmon. The lowest zero that is sharp, or has little loss, is the plasmon at 12.14 eV.", "Up to 8 eV, the mean ε₂ of the transitions between bands has a local peak of 31 at 1.0 eV. For light polarised along b, the ε₂ of the transitions between bands is already over 1 at 0.3 eV, the lowest energy that is looked at, so no onset is given. A clear window, in which it stays under 1 just above the plasmon, is looked for only where the plasmon lies under 5 eV.", "At 633 nm, by axis, ε is −6.3 + 22i along a, −1.0 + 17i along b and 1.5 + 33i along c. Depending on the polarisation, it reflects 61% along a, 52% along b and 61% along c, a contrast of 9 points.", "The absorption of a small sphere of it in water has no strong, clear peak between 0.5 and 5 eV, but rises to 50 μm² per μm³ by 5 eV. The sphere's plasmon needs ε₁ near −3.5 and a small ε₂.", "From 0.77 eV to 2.01 eV, ε₁ is negative for one polarisation and positive for another, and that is the widest of several such stretches. But to count as hyperbolic it has to be larger in size than ε₂ in both, and no such range is 0.05 eV wide. Within that stretch it comes nearest at 0.84 eV, where ε is −4.3 + 45i along a, −12 + 37i along b and 6.2 + 19i along c.", "The remaining notes are on the crystal's structure and ground state.", "The crystal lies 81 meV per atom above another structure of this formula, one from OQMD in space group P4/mmm."]}, "run_times": {"this_property": ["r²SCAN single point with independent-particle optics (4 atoms, 972 k-points, 486-point k-mesh for the optics, 70 bands, k·p interpolation between the k-points): 30 s on 4 vCPUs (AMD EPYC)."]}}